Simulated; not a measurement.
{"formula": "Ni8Si2Sb", "space_group": "C2/m", "property": "plasma frequency and Fermi velocity", "method": {"name": "r²SCAN", "program": "The DFT code and BoltzTraP2 26.3.1", "known_error": "In our tests on 28 metals, its plasma frequencies missed the measured ones by 13% in the median and were mostly too high, most of all in the magnets Fe and FeSn, at 1.7 and 2.6 times the measured."}, "notes": ["BoltzTraP2 interpolated the bands from 3630 irreducible k-points. The sums over the Fermi surface are at 300 K, without spin–orbit coupling. The plasma frequency is Drude's, unscreened. All electrons are taken to have one mean free path λ, which isn't calculated. Correlations that make electrons heavier are left out."], "values": {"plasma_frequency_eV": 3.49, "rms_fermi_velocity_1e5_m_per_s": 2.82, "resistivity_times_mean_free_path_1e-16_ohm_m2": 12.2, "lowest_plasma_frequency_eV": 2.78, "highest_plasma_frequency_eV": 4.31, "resistivity_times_mean_free_path_along_best_axis_1e-16_ohm_m2": 8.12, "resistivity_times_mean_free_path_along_worst_axis_1e-16_ohm_m2": 19.1}, "structure": {"cell": {"a": 6.257, "b": 11.976, "c": 4.333, "beta": 128.17}, "sites": [["Ni", "4g", 0, 0.1223, 0], ["Ni", "4i", 0.4158, 0, 0.1733], ["Ni", "8j", 0.2391, 0.3154, 0.2483], ["Si", "4h", 0, 0.3384, 0.5], ["Sb", "2c", 0, 0, 0.5]], "relaxed_in": "r²SCAN", "starting_structure": "a calculated one from the Alexandria database"}, "ground_state": {"method": "r²SCAN", "program": "dft", "energy_above_hull_meV_per_atom": 76, "magnetic_order": "none"}, "notes_on_the_results": {"notes": ["The plasma frequency is 4.31 eV at 5° from c, 3.20 along b and 2.78 at 5° from the normal to the bc plane, with a root mean square of 3.49. On their own k-mesh, these sums have 0.68 states per eV and atom at the Fermi level.", "The resistivity times λ is 8.12 × 10⁻¹⁶ Ω m² at 3° from c, 14.2 along b and 19.1 at 3° from the normal to the bc plane, with a harmonic mean of 12.2."]}, "run_times": {"this_property": ["r²SCAN single point with band energies, 11 runs (11 atoms, 336 k-points): from 10 s (bands at 608 k-points) to 37 s (bands at 907 k-points) on 16 vCPUs, summing to 3.9 min.", "BoltzTraP2, band interpolation and Boltzmann transport, 3 runs (11 atoms, 8 bands): from 4 s (183 irreducible k-points) to 7 s (1,216 irreducible k-points) on 4 vCPUs (AMD EPYC), summing to 15 s.", "BoltzTraP2, band interpolation and Boltzmann transport (11 atoms, 8 bands, 3,630 irreducible k-points): 27 s on 32 vCPUs (AMD EPYC).", "Together these used 78 vCPU-minutes."]}}